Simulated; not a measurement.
{"step": "HCOOH* → CHOH* + O*", "covered_by": "CO*, 6 in the cell, or 5.9 a nm²", "face": "Ru(0001)", "about": "Part of a network of reactions for the thermal atomic layer deposition of Ru on itself. The slab was cut from the crystal at rev-vdW-DF2's lattice (a = 2.711, c = 4.276 Å), and is 6.4 Å thick, with its lowest 50% of atoms held. In rev-vdW-DF2's tests of this slab with Cl, CO and an adatom, a finer k-mesh than the energies' moved an energy of adsorption by up to 0.01 eV (0.5%), a wider cell (where the site was the same) by 0.01 eV (0.6%), and more held layers by 0.07 eV (3.3%), where the percentages are of those energies' mean size.", "method": "Plane-wave PAW DFT in our DFT code. rev-vdW-DF2 made the structures and vibrations, from starts that learned potentials proposed, and r²SCAN+rVV10, optB88-vdW and RPBE are single points on those structures. optB88-vdW is close kin to rev-vdW-DF2, so their agreement shows little. RPBE has no dispersion, so it binds large fragments too weakly, to the slab and to each other. A star marks what is adsorbed. Energies are electronic, with no zero-point energy unless they say so. PET-MAD ran with D3 dispersion. The slab is Ru64, with its lowest 32 atoms held, in a cell of 1.02 nm² by 22.5 Å, with a dipole correction. Its k-mesh is 2×2 shifted for structures and 3×3 shifted for energies, which are extrapolated from a Gaussian smearing of 0.2 eV. Each energy had a search for lower electronic states. rev-vdW-DF2's also tested for a magnet, and the other methods have spin only where it found one. In a bond or a structure the slab's atoms are marked (s) and the layer's (l), and z is from the slab's highest atom under the layer alone. Atoms count as bonded within 1.22 times the sum of their covalent radii plus 0.1 Å, and hollows of different stacking aren't told apart. Wavenumbers are with the slab held still, so by the reduced mass the stretch of a bond to one of its atoms is too low, by up to about half where that atom is much the lighter. The layer is held still too, so the stretch of a heavy atom's bond to one of its light atoms can be several times too low. The layer's copies are spectators, and whatever the equation names is added to them. Every structure has that same count, which stay whole on the slab but are arranged anew, and its energy is taken against the layer alone, as its own search arranged it, which needn't be the lowest way. What is added can squeeze the spectators into the rest of a small cell, which can cost more than on a wide face at this coverage. Only a metal atom that is added, bare or in a complex, may bond to spectators, and not if one of its ligands is their like. Any other bond to one counts as another species, and so as another step. Whether such a layer would form, or last at a process's temperature, isn't tested here. Each reactant and product is at its lowest found, in a cell of its own with the whole layer.", "the_layer_alone_in_rev-vdW-DF2": {"copies_by_their_bonds": {"C to 1 Ru": 6}}, "search": "The learned potential PET-MAD began 18 scans and 40 guesses with the bonds half made, tried tops in 64 further arrangements of the spectators, and refined the lowest. DFT tried 3 of its lowest paths, and a lower one may exist. Moves between sites, of the spectators too, are taken to be faster than the step.", "known_errors": ["Against 15 barriers of small molecules on Ru, Rh, Ir and NiAl, derived from measurements (three are those of functionals that match molecular beams, one of them RPBE), the mean absolute error was 0.41 eV (46% of the mean size) in rev-vdW-DF2, 0.50 (55%) in r²SCAN+rVV10, 0.35 (39%) in optB88-vdW and 0.16 (18%) in RPBE. On average rev-vdW-DF2 put the 7 from the gas 0.56 eV (77%) too low, the 5 splittings on the surface 0.29 eV (31%) too low and the 3 recombinations 0.28 eV (22%) too high. In rev-vdW-DF2, 29 differences between them of over 0.2 eV (0.87 on average) were 58% off, and 86% had the right sign. So rev-vdW-DF2 missed our pass mark (0.2 eV and 25%, with differences under 50% off and 85% right in sign). RPBE met it. Trends between faces are barely tested. No measured case had a halogen, a precursor or a large ligand, or was on Mo or a silicide.", "That check is of clean faces. Among spectators only two values were checked, water's binding among O on Ru and CO's barrier to burning among O on Rh (with 0.44 of a layer, against the measured 0.5), and the mean absolute error was 0.18 eV (20% of the mean size) in rev-vdW-DF2, 0.33 (37%) in r²SCAN+rVV10, 0.18 (21%) in optB88-vdW and 0.27 (30%) in RPBE. These are too few for a pass.", "A lower arrangement may exist. A fragment that is no step's reactant has seldom had such a start.", "Of 161 random states and tops on covered faces, a search twice as long from another seed found one lower by over 0.1 eV for 29 (18%), by 1.12 eV at most, and only a higher one for 25. It found one for 1 of the 2 that had none.", "In 14 random cases with no spin in the narrower cells, VASP's r²SCAN+rVV10 gave the saddles' heights over their two ends within 0.008 eV of this program's on average (1.0% of their mean size), and 0.04 eV at worst."], "outcome": "The top is a saddle that was converged on DFT's forces, with a negative curvature along its mode. DFT relaxations from its two sides gave the structures before and after it. Those could stop at 0.05 eV/Å, so either may be a shelf and no true minimum.", "top_above_the_reactants_eV": {"covered": {"rev-vdW-DF2": 0.96, "r²SCAN+rVV10": 0.97, "optB88-vdW": 0.91, "RPBE": 0.88, "range": "0.09 eV, 10% of their mean size (0.06 eV without RPBE)"}, "clean": {"rev-vdW-DF2": 0.59, "r²SCAN+rVV10": 0.55, "optB88-vdW": 0.63, "RPBE": 0.9}}, "top_above_the_free_molecule_eV": {"covered": {"rev-vdW-DF2": -0.09, "r²SCAN+rVV10": -0.22, "optB88-vdW": -0.03, "RPBE": 1.25, "range": "1.47 eV, 370% of their mean size (0.19 eV without RPBE)", "signs": "differ, but only by RPBE's"}, "clean": {"rev-vdW-DF2": -0.25, "r²SCAN+rVV10": -0.47, "optB88-vdW": -0.23, "RPBE": 0.72}}, "top_above_the_products_eV": {"covered": {"rev-vdW-DF2": 1.44, "r²SCAN+rVV10": 1.52, "optB88-vdW": 1.35, "RPBE": 1.15, "range": "0.37 eV, 27% of their mean size (0.17 eV without RPBE)"}}, "reaction_energy_eV": {"covered": {"rev-vdW-DF2": -0.48, "r²SCAN+rVV10": -0.55, "optB88-vdW": -0.44, "RPBE": -0.26, "range": "0.29 eV, 67% of their mean size (0.11 eV without RPBE)", "signs": "agree"}}, "rise_of_the_top_from_the_clean_face_eV": {"rev-vdW-DF2": 0.17, "r²SCAN+rVV10": 0.24, "optB88-vdW": 0.21, "RPBE": 0.54, "range": "0.37 eV, 128% of their mean size (0.07 eV without RPBE)", "signs": "agree"}, "rates": {"about": "By transition-state theory, at kT/h over the highest in free energy of the top and the two sides, with no tunnelling, diffusion or count of equivalent paths. Where two fragments meet, a constant is per site, and is to be multiplied by both coverages. The adsorbate's atoms vibrate harmonically on a rigid slab, with imaginary modes and those under 50 cm⁻¹ raised to that, which understates the entropy of what is loosely bound. They leave out the layer's own vibrations and the entropy of its arrangements.", "°C": [200, 300, 400], "forward": {"rev-vdW-DF2_zero_point_change_to_the_top_eV": -0.06, "rev-vdW-DF2_prefactor_over_the_top_at_300_°C_per_s": "2.4e+12", "log10_rate_constant_per_s": {"rev-vdW-DF2": [2.7, 4.5, 5.7], "r²SCAN+rVV10": [2.7, 4.4, 5.6], "optB88-vdW": [3.3, 4.9, 6.0], "RPBE": [3.6, 5.1, 6.3], "range": [0.9, 0.7, 0.7], "range_without_RPBE": [0.6, 0.5, 0.4]}}, "backward": {"rev-vdW-DF2_zero_point_change_to_the_top_eV": 0.0, "rev-vdW-DF2_prefactor_over_the_top_at_300_°C_per_s": "1.8e+13", "log10_rate_constant_per_s": {"rev-vdW-DF2": [-2.1, 0.6, 2.5], "r²SCAN+rVV10": [-3.0, -0.1, 1.9], "optB88-vdW": [-1.1, 1.4, 3.2], "RPBE": [1.0, 3.2, 4.7], "range": [4.0, 3.3, 2.8], "range_without_RPBE": [1.9, 1.5, 1.3]}}, "from_the_gas": {"about": "Of an ideal gas that is trapped at every collision, and then either leaves or takes this step, on 15 sites a nm². It assumes a free way to where the path begins, which may be a ready hole in the layer, so the real chance may be orders of magnitude lower.", "collisions_per_site_and_s_at_10_Pa": [12000.0, 11000.0, 10000.0], "log10_chance_per_collision_if_the_way_in_is_free": {"rev-vdW-DF2": [-4.0, -4.1, -4.1], "r²SCAN+rVV10": [-2.5, -2.9, -3.1], "optB88-vdW": [-4.6, -4.6, -4.5], "RPBE": [-18.2, -15.8, -14.1], "range": [15.7, 12.9, 11.0], "range_without_RPBE": [2.1, 1.7, 1.4]}}}, "in_rev-vdW-DF2": {"apart": {"HCOOH*": "O to 1 Ru (×2)", "CHOH*": "C to 2 Ru; O to 1 Ru", "O*": "O to 3 Ru"}, "along_the_path": {"before": {"eV_against_the_top_on_the_structures_mesh": -0.78, "parting_O1–C2_Å": 1.23, "bonded": "O to 1 Ru"}, "top": {"eV_against_the_top_on_the_structures_mesh": 0.0, "parting_O1–C2_Å": 1.79, "bonded": "O to 3 Ru; C to 1 Ru"}, "after": {"eV_against_the_top_on_the_structures_mesh": -0.8, "parting_O1–C2_Å": 2.91, "bonded": "O to 3 Ru; C to 2 Ru"}}, "at_the_top": {"bonds_to_the_slab_Å": {"O1–Ru(s)": [2.02, 2.1, 2.1], "C2–Ru(s)": [2.04]}, "own_bonds_Å": {"C2–H3": 1.1, "C2–O4": 1.31, "O4–H5": 1.0}, "bader_charge_e": -0.55, "bader_charges_e": {"O1": -0.82, "C2": 0.67, "H3": 0.13, "O4": -1.07, "H5": 0.54}, "work_function_eV": {"the_layer_alone": 6.17, "with_it": 6.1}, "wavenumbers_cm-1": "254i 109 160 268 310 392 442 525 628 1002 1164 1266 1348 3034 3207", "to_the_nearest_spectators_Å": ["H3–O(l) 2.34", "C2–C(l) 3.12", "O1–C(l) 3.25"], "structure_Å": "O1 0.00 0.00 1.28; C2 -1.44 -0.76 2.04; H3 -1.74 0.11 2.65; O4 -1.13 -1.78 2.80; H5 -1.01 -2.59 2.23; Ru(s) -1.50 -0.74 0.00; Ru(s) 1.30 -0.71 -0.10; Ru(s) -0.10 1.66 0.01; O(l) -1.62 2.45 2.54; C(l) -4.55 -0.68 1.84; C(l) 2.81 1.53 1.85"}}, "notes": ["In RPBE the reactant lies above the free molecule at this structure, so barriers and rates from that state mean little there."], "doubts": ["The barrier to getting through the layer from the gas has no estimate here, and may be what limits this step.", "Some of these results are doubtful; see the notes after them."], "notes_on_the_results": {"doubts": ["In rev-vdW-DF2 1 of 5 starts of CHOH* didn't stay as they were. The lowest of those became COH* + H*, 0.71 eV below the given state, which may be short-lived."]}, "run_times": ["a search for a fragment's layers with the learned potential PET-MAD (104 atoms): 2,716 s on 16 vCPUs (AMD EPYC).", "anneals by molecular dynamics, and relaxations with a learned potential, and not DFT (76 atoms): 101 s on one shared H100.", "relaxations with a learned potential, and not DFT (76 atoms): 2 s on one shared H100.", "rev-vdW-DF2 relaxation of a slab in our DFT code, 4 runs (76 atoms): 64 to 133 s each on 16 vCPUs (AMD EPYC).", "rev-vdW-DF2 single point on a slab in our DFT code, with a search for lower electronic states, 3 runs (76 to 81 atoms): 46 to 1,188 s each on 16 vCPUs (AMD EPYC, Intel Xeon).", "a search for a fragment's poses with the learned potential PET-MAD (69 atoms): 489 s on 16 vCPUs (AMD EPYC).", "a search for a step's saddles with the learned potential PET-MAD, 2 runs (69 to 81 atoms): 1,108 to 1,198 s each on 16 vCPUs (AMD EPYC, Intel Xeon).", "a search for a fragment's poses among spectators with the learned potential PET-MAD (81 atoms): 344 s on 16 vCPUs (AMD EPYC).", "rev-vdW-DF2 search for a saddle and its ends in our DFT code, with the learned potential PET-MAD choosing the steps (81 atoms): 2,467 s on 16 vCPUs (Intel Xeon).", "r²SCAN+rVV10 single point on a slab in our DFT code, with a search for lower electronic states, 2 runs (76 to 81 atoms): 111 to 186 s each on 16 vCPUs (AMD EPYC, Intel Xeon).", "optB88-vdW single point on a slab in our DFT code, with a search for lower electronic states, 2 runs (76 to 81 atoms): 48 to 69 s each on 16 vCPUs (AMD EPYC).", "RPBE single point on a slab in our DFT code, with a search for lower electronic states, 2 runs (76 to 81 atoms): 41 to 44 s each on 16 vCPUs (AMD EPYC).", "rev-vdW-DF2 force constants of an adsorbate by finite differences in our DFT code (81 atoms): 793 s on 16 vCPUs (Intel Xeon)."]}